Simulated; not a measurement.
{"formula": "CdGa2S4", "space_group": "I-4", "property": "relaxed structure and ground state", "method": {"name": "PBEsol", "program": "VASP 6.6.1", "in_general": "The crystal is relaxed with density functional theory in VASP, a plane-wave PAW code, using PBEsol, a GGA functional, with spin. DFT starts from a learned potential's guess (PET-MAD or PET-OMat) where that lies near the starting structure, and from the starting structure too where the guess goes far. A few collinear magnetic orders are tried wherever a moment survives, and the relaxation keeps the starting symmetry unless such an order lowers it. All this is at 0 K, for perfectly ordered crystals, without zero-point energy, spin–orbit coupling, a Hubbard U or long-range dispersion forces. VASP gives the energies, forces and stresses, and our own optimiser moves the atoms and the cell, with the stress corrected for the finite cutoff."}, "values": {"volume_Å3_per_atom": 22.17, "density_g_per_cm3": 4.07, "formation_energy_eV_per_atom": -0.696, "band_gap_eV": 2.17, "least_direct_gap_eV": 2.17, "magnetic_order": "none"}, "structure": {"cell": {"a": 5.521, "c": 10.186}, "sites": [["Cd", "2a", 0, 0, 0], ["Ga", "2b", 0, 0, 0.5], ["Ga", "2c", 0, 0.5, 0.25], ["S", "8g", 0.2291, 0.2345, 0.6375]], "relaxed_in": "PBEsol", "starting_structure": "a measured one from the Crystallography Open Database", "before_relaxation": {"space_group": "I-4", "cell": {"a": 5.576, "c": 10.074}, "sites": [["Cd", "2a", 0, 0, 0], ["Ga", "2b", 0, 0, 0.5], ["Ga", "2c", 0, 0.5, 0.25], ["S", "8g", 0.23, 0.24, 0.64]]}}, "measured": ["Measured at an unlisted temperature: a = 5.576 Å and c = 10.074 Å (Hahn et al., Zeitschrift für anorganische und allgemeine Chemie 279, 241, 1955; COD 1537372). The relaxed volume is 0.9% smaller. In the measured cell, the relaxed fractional coordinates put every atom within 0.04 Å of its measured place."], "notes_on_the_results": {"notes": ["Relaxed CdGa₂S₄: space group I-4, 7 atoms in the primitive cell, 22.17 Å³ per atom, 4.07 g/cm³", "Neighbours: Cd has 4 S at 2.52 Å [CdS₄ tetrahedron]. Ga1 has 4 S at 2.29 Å [GaS₄ tetrahedron, angles 105 to 112°]. Ga2 has 4 S at 2.29 Å [GaS₄ tetrahedron, angles 105 to 120°]. S has 2 Ga at 2.29 Å (110° apart) and 1 Cd at 2.52 Å. The shortest Cd–Ga distance is 3.76 Å and Ga–Ga 3.76 Å.", "Formation energy: −0.696 eV per atom, from hcp Cd (space group P6_3/mmc), α-Ga (space group Cmce) and orthorhombic S₈ (space group Fddd).", "Magnetism: no moments survive from a start with parallel spins.", "Band gap (PBEsol): 2.17 eV, direct, at Γ."]}, "run_times": {"this_calculation": ["VASP, PBEsol single point, 2 runs (7 atoms): 19 s (32 k-points, spin-polarised, light settings) and 20 s (128 k-points) on 16 vCPUs (AMD EPYC).", "The learned potential PET-OMat, finite-difference Hessian to precondition DFT's relaxation (7 atoms): 10 s on 4 vCPUs (Intel Xeon).", "VASP, PBEsol relaxation (7 atoms, 32 k-points, 3 steps): 29 s on 16 vCPUs (AMD EPYC).", "VASP, PBEsol single point with band energies (7 atoms, 4×4×4 k-mesh, bands at 98 k-points): 37 s on 16 vCPUs (Intel Xeon).", "Together these used 29 vCPU-minutes."]}}